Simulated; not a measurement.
{"formula": "MgCN2", "space_group": "P6_3/mmc", "property": "point defect", "of": {"defect": "interstitial Li"}, "method": {"name": "r²SCAN supercell at one k-point, searched from several starting structures in PBEsol, corrected for its size, and set against HSE06's band edges", "program": "VASP 6.6.1, with our DFT code for the band edges and the permittivity, and pydefect 0.10.1 for the correction"}, "notes": ["Charges from +1 to −3 were calculated, in a supercell of 72 atoms whose images lie 9.8 Å apart. There, at one mean-value k-point, away from Γ, VASP relaxed twelve defect structures with PBEsol, and then, with r²SCAN, the best at each charge that the defect held. A relaxation stops, often at its first step in the second functional, once it is predicted to gain under 4 meV more in the first or 8 meV in the second, and that gain is counted. One that runs out of steps may have up to 50 meV left. The size correction (after Kumagai and Oba) uses a static permittivity of 6.0 to 12.1 by axis.", "Only its likeliest places were calculated, so a lower one may have been missed. Only the nearest neighbours are listed, so longer bonds may be left out. HSE06 often makes so wide a gap too narrow, by a few tenths of an eV or, in the widest, by over 2 eV, so levels may lie further from one edge or both than is given, and one just inside the true gap may be missed. The edges' error also passes into the formation energies of charged states, and of those with a shallow or localised carrier.", "The remaining notes are on the crystal's structure and ground state.", "The gap in r²SCAN is typically 20 to 30% too narrow, by our tests."], "caution": "Some of these results are doubtful; see the notes after them.", "structure": {"cell": {"a": 3.263, "c": 9.421}, "sites": [["Mg", "2a", 0, 0, 0], ["C", "2c", "1/3", "2/3", 0.25], ["N", "4f", "1/3", "2/3", 0.1202]], "relaxed_in": "r²SCAN", "starting_structure": "a calculated one from the Alexandria database"}, "values": {"host_band_gap_eV": 4.97, "stable_charges": [1, 0], "further_charges_may_be_stable": true, "transition_levels": [{"charges": "+1/0", "above_valence_band_eV": 3.62, "below_conduction_band_eV": 1.35}], "formation_energy_with_fermi_level_at_valence_band_top_eV": {"+1": -1.27, "0": 2.35}, "formation_energy_with_fermi_level_in_mid_gap_eV": 1.21, "growth_for_these_energies": {"favours_the_defect": "most", "chemical_potentials_from_elements_at_0_K_eV": {"Li": -0.81}, "in_equilibrium_with": ["elemental C", "solid Mg₃N₂ from the Materials Project", "solid Li₂CN₂ from the Materials Project"]}, "unpaired_electrons": {"+1": 0, "0": 1}, "capture_of_a_carrier": {"charge_before": 0, "captures": "hole", "zero_phonon_line_eV": 3.62, "relaxation_energy_eV": 2.0, "mean_phonon_energy_meV": 100, "huang_rhys_factor": 19.9, "classical_barrier_to_nonradiative_capture_eV": 0.33, "emission_peak_if_radiative_eV": 1.62, "emission_width_at_300_K_eV": 1.08}}, "ground_state": {"method": "r²SCAN", "program": "our DFT code", "energy_above_hull_meV_per_atom": 0, "magnetic_order": "none"}, "notes_on_the_results": {"notes": ["Aligned by the mean electrostatic potential, HSE06's valence-band top lies 0.53 eV below r²SCAN's, and its conduction-band bottom 0.26 eV above r²SCAN's, whose gap is 4.18 eV with the supercell's settings. Unless it is said below, a deep level stays put while those edges move, so its depth changes by that edge's shift.", "At a charge of +1, it has 3 C at 2.00 to 2.05 Å, 4 N at 2.05 to 2.33 Å and 3 Mg at 2.87 to 2.91 Å. At a charge of 0, with one unpaired electron and 49% of the atoms' spin on one C, it has 6 N at 1.99 to 2.41 Å and 3 C at 2.04 to 2.12 Å. At a charge of −1, it has 2 N at 1.91 Å and 2 C at 2.09 Å, and 2 C atoms have moved 0.7 to 0.8 Å off their sites. At a charge of −2, with one unpaired electron and 49% of the atoms' spin on two C, it has 2 N at 1.91 Å and 3 C at 2.14 to 2.23 Å, and 2 C atoms have moved 0.8 to 0.9 Å off their sites. At a charge of −3, it has 4 N at 2.04 Å and 2 C at 2.08 Å, and 4 C atoms have moved 0.7 to 0.8 Å off their sites.", "From its element at 0 K, whatever else that would form, it costs 0.81 eV less.", "At a charge of 0 the defect can capture a hole from the valence-band top, which frees 3.62 eV. The atoms then move, by 3.3 amu^½ Å in mass-weighted distance, and give 2.00 eV to phonons, so the emission peaks at 1.62 eV. Of that relaxation, 0.38 eV is the correction for the cell's size, mostly for the ions' polarisation beyond it. The motion and its forces are only those within the cell. By the forces that set off that motion, the phonons' mean energy is 100 meV, and so the Huang–Rhys factor is 20. That makes the band 1.05 eV wide at half its height in the cold, and 1.08 eV at 300 K. The two states' parabolas cross 0.33 eV up, which is the classical barrier to capture without light. Any error in HSE06's gap passes into these energies. Stiff modes rule the phonons' mean energy, so the Huang–Rhys factor is a lower bound. The hole is taken from its band's edge, though by this method it first traps itself in this crystal, by perhaps 0.22 eV, which would lower the zero-phonon line by as much. In our tests in GaN, this method's emission peaks were 0.15 to 0.9 eV too low.", "At a charge of −1 or −2 or −3 the defect has more electrons than its kind usually holds. The extra electrons may be trapped on the host's atoms beside it, and no run shows whether they would be lower if trapped far away.", "A charge more negative than 0 would be unusual for this defect, and isn't counted. Whether a charge more negative than 0 is stable isn't known, since that turns on an energy that this method can't give.", "These numbers aren't settled, and are only for information. With the Fermi level at the valence-band top, the formation energy came out at 6.21 eV at a charge of −1, 10.67 eV at −2 and 15.59 eV at −3. Counted from the valence-band top, the runs put the level (0/−1) at 3.87 eV, the level (−1/−2) at 4.46 eV and the level (−2/−3) at 4.92 eV.", "N₂ is taken as no richer than at 1000 K and 1 bar, and all else is at 0 K. With the Fermi level less than 1.27 eV above the valence-band top its energy is below zero, so it would form until it had pushed the Fermi level back.", "Another form of this crystal is 1 meV per atom lower, so this one may be unstable to a distortion that this supercell can't hold."], "on_the_method": {"known_error": "This sort of defect wasn't checked systematically, but donors' levels deeper than 0.1 eV were 0.4 eV from measured ones on average, and anion vacancies' 0.6 eV; formation energies were 0.5 eV off for Schottky and Frenkel pairs, nearly all in halides, and a like calculation of neutral oxygen vacancies was 0.8 eV off."}}, "run_times": {"this_property": ["Our DFT code, r²SCAN single point (8 atoms, 147 k-points): 5 s on 4 vCPUs (AMD EPYC).", "Our DFT code, HSE06 single point (8 atoms, 72 k-points): 5 s on 16 vCPUs (Intel Xeon).", "Our DFT code, r²SCAN single point with band energies (8 atoms, 243 k-points, bands at 4 k-points): 3 s on 4 vCPUs (AMD EPYC).", "Our DFT code, r²SCAN DFPT Γ-point phonons, permittivity and Born charges with their ground state (8 atoms, 147 k-points, further k-points of its own for the field's response): 25 s on 4 vCPUs (AMD EPYC).", "pydefect, finite-size charge corrections, 15 runs: 2 to 4 s each on 4 vCPUs (AMD EPYC), summing to 37 s.", "Its runs, timed or not, include those on the perfect crystal, and any on an element, but not those behind its hull of competing phases."]}}